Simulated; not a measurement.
{"formula": "ZrTeS", "space_group": "C2/m", "property": "Bader charges", "method": {"name": "r²SCAN+rVV10, with Bader's analysis of the density", "program": "our DFT code", "known_error": "In our tests on over 100 crystals, our DFT code's and VASP's mean charges of an element differed by 0.01 e in the median, and by about 0.3 e at most, in perchlorates, where our DFT code's match a calculation with all the electrons."}, "notes": ["A Bader charge is not an oxidation state: in a salt it's usually smaller, and in an alloy it also counts how the atoms share the space.", "Our own script averages the atoms' charges, and gives any maximum of the density on a bond between two like atoms of a non-metal or metalloid to those atoms.", "Electrons between the atoms, as in an electride, count as an atom's unless the density has a maximum there.", "The values leave out spin–orbit coupling."], "caution": "The crystal's structure or ground state is in some doubt; see the notes after the results.", "structure": {"cell": {"a": 14.07, "b": 3.841, "c": 6.612, "beta": 113.2}, "sites": [["Zr", "4i", 0.2499, 0, 0.2638], ["Te", "4i", 0.108, 0, 0.8016], ["S", "4i", 0.3558, 0, 0.6785]], "relaxed_in": "r²SCAN+rVV10", "starting_structure": "a calculated one from the Alexandria database"}, "values": {"mean_charges_e": {"Zr": 1.98, "Te": -0.86, "S": -1.12}, "mean_basin_volumes_Å3": {"Zr": 13.6, "Te": 40.2, "S": 28.3}}, "ground_state": {"method": "r²SCAN+rVV10", "program": "our DFT code", "energy_above_hull_meV_per_atom": 2, "magnetic_order": "none"}, "notes_on_the_results": {"notes": ["The remaining notes are on the crystal's structure and ground state.", "The ground state's bands, in r²SCAN+rVV10, touch or overlap only slightly, and that functional can close a real gap."]}, "run_times": {"this_property": ["Our DFT code, r²SCAN+rVV10 single point with Bader charges (6 atoms, 648 k-points): 11 s on 16 vCPUs (Intel Xeon)."]}}